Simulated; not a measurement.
{"formula": "MgMnRu2", "space_group": "P4/mmm", "property": "magnetocrystalline anisotropy and orbital moments", "method": {"name": "r²SCAN with spin–orbit coupling, in the projected form, by second variation, summed by tetrahedra", "program": "dft", "known_error": "On 20 ferromagnetic metals in our tests, given their measured structures and orders, it had the measured easy direction for 16 and the anisotropy constant within a factor of two for 10, but another order can reverse its sign. r²SCAN has no unique form for spins that can tilt. On 60 random magnets with small cells, in the DFT code but with smearing, older PAW data and coarser k-meshes, the spin–orbit part in its multicollinear form, which we trust less, differed from the projected form's by a median of 21%, and had the other sign for 6. In the projected form, second variation came within 10% of self-consistent runs for 56 of the 58 of those that had both."}, "notes": ["The anisotropy is for 0 K, and includes the dipolar energy. We haven't tested the orbital moments against measurements.", "The remaining notes are on the crystal's structure and ground state.", "r²SCAN can give a metal moments that are too large, or that the real one lacks, and can choose the wrong order."], "structure": {"cell": {"a": 2.988, "c": 6.323}, "sites": [["Mg", "1a", 0, 0, 0], ["Mn", "1b", 0, 0, 0.5], ["Ru", "2h", 0.5, 0.5, 0.2739]], "relaxed_in": "r²SCAN", "starting_structure": "a calculated one from the Alexandria database"}, "values": {"anisotropy_constant_MJ_per_m3": 1.48, "anisotropy_energy_meV_per_magnetic_atom": 0.52, "easy_axis": "c", "direction_is_clear_of_the_k_point_error": true, "orbital_moments_μB": {"spins along c": {"Mn": 0.023, "Ru": 0.062}, "spins along a": {"Mn": 0.027, "Ru": 0.052}}}, "ground_state": {"method": "r²SCAN", "program": "dft", "energy_above_hull_meV_per_atom": 102, "magnetic_order": "antiferromagnetic"}, "notes_on_the_results": {"notes": ["In the calculated order, spins are parallel out to 5.98 Å, and opposed in all of the Mn–Mn pairs at 6.32 Å and in none at 6.68 Å. The real crystal's pattern can be another.", "Spin–orbit coupling is added to the collinear state by second variation. In r²SCAN the spin moments within atomic spheres are Mn ±3.16, Ru ±0.44 μB. The magnetic atoms are taken to be those of Mn.", "The easy axis is c. Spins at right angles to it, along a, cost 0.52 meV per magnetic atom more, so K = 1.48 MJ/m³, to within about 0.08 from the k-points and how they are summed.", "In meV per magnetic atom, the energy along a less that along c is made of +0.65 from spin–orbit coupling in second variation with smearing, −0.03 from removing the smearing and −0.10 from the dipolar fields between the atoms (without a sample's shape). Half the change in each element's spin–orbit energy is Mg +0.00, Mn −0.03, Ru +0.69. That splits what two elements cause together equally between them, and would add up to the first part if second order were exact.", "Orbital moments are means over a site's atoms, projected on orthogonalised (Löwdin) atomic orbitals, in second variation, and positive where parallel to the atom's spin.", "The dipolar part is summed over the spin density of the run without spin–orbit coupling. It leaves out each atom's field on itself, taking an atom to be all the points that lie nearest to it.", "In its projected form, r²SCAN sees the spin density only along the direction that is being tested, so a tilt of the spins away from that direction has no exchange field.", "The finest k-mesh has 4,056 points. The directions' energies are summed on it by tetrahedra, which have no smearing but converge more slowly with the k-mesh. The density, the spin and orbital moments and the elements' shares have a Gaussian smearing of 0.1 eV. The PAW data and the cutoff, of 528 eV, are the defaults of the DFT code."]}, "run_times": {"this_property": ["r²SCAN single point (8 atoms, 507 k-points, spin-polarised): 20 s on 4 vCPUs (Intel Xeon).", "NumPy and SciPy, dipolar sum over the spin density: 4 s on 4 vCPUs (Intel Xeon).", "r²SCAN single point with force-theorem magnetic anisotropy, continued from the converged state (8 atoms, 507 k-points, 4,056-point k-mesh for the non-self-consistent bands, spin-polarised): 4.8 min on 4 vCPUs (Intel Xeon).", "Together these used 21 vCPU-minutes."]}}